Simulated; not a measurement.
{"formula": "La3Ir3O11", "space_group": "Pn-3", "property": "core-level shift in X-ray photoemission", "of": {"line": "O 1s", "reference": "IrO₂, in space group 136"}, "method": {"name": "r²SCAN without spin–orbit coupling, with a core electron lifted to the Fermi level on one atom in a supercell of 68 atoms, and the valence electrons relaxed (ΔSCF). Our own script subtracts the reference crystal's result", "program": "VASP 6.6.1", "known_error": "Our only tests on magnets were ten lines of Fe, Co, Ni, NiO, Co₃Sn₂S₂, CuBi₂O₄ and VN (to which r²SCAN gives moments), of which divalent Cu's lay 1.5 eV below the measured one, and the others from 0.7 below to 0.4 above, while in ionic oxides without moments most lines were about 1 eV too high."}, "notes": ["The spins were started in the crystal's ferrimagnetic order. The reference, IrO₂, is calculated with no moments allowed, so any shift includes what the moments themselves do.", "The sites of O are numbered as the structure lists them, and a value without a site is the mean over its atoms.", "A positive shift is a higher binding energy than the reference's. The initial-state part is from the level's depth in the ground state, and the screening part is positive where the hole is screened less well than in the reference. Satellites, vibrations and surfaces are left out.", "The level's depth is from the crystal's own cell, and the screening part from two runs of the supercell with the same settings, with the hole and without. There the hole's atom is a species of its own, and the others may have softer PAW files.", "The reference was calculated at its measured structure.", "The remaining notes are on the crystal's structure and ground state.", "Without a U, r²SCAN can turn an insulating oxide or halide with moments into a metal.", "The magnetic orders were compared without spin–orbit coupling, which is strong on Ir, and can change which is lowest.", "r²SCAN can give a metal moments that are too large, or that the real one lacks, and can choose the wrong order."], "caution": "Some of these results are doubtful; see the notes after them.", "values": {"binding_energy_from_the_fermi_level_eV": 528.93, "binding_energy_shift_eV": -1.07, "initial_state_part_eV": -1.29, "screening_part_eV": 0.22, "binding_energy_from_the_fermi_level_by_site_eV": {"O1": 528.25, "O2": 528.84, "O3": 529.21}, "binding_energy_shift_by_site_eV": {"O1": -1.75, "O2": -1.16, "O3": -0.79}, "initial_state_part_by_site_eV": {"O1": -2.74, "O2": -0.92, "O3": -0.99}, "screening_part_by_site_eV": {"O1": 0.98, "O2": -0.23, "O3": 0.2}, "counted_from": "the Fermi level", "reference_counted_from": "the Fermi level"}, "structure": {"origin_choice": 2, "cell": {"a": 9.501}, "sites": [["La", "4b", 0, 0, 0], ["La", "8e", 0.3863, 0.3863, 0.3863], ["Ir", "12g", 0.0926, 0.75, 0.25], ["O", "8e", 0.1444, 0.1444, 0.1444], ["O", "12f", 0.614, 0.25, 0.25], ["O", "24h", 0.042, 0.0852, 0.747]], "relaxed_in": "r²SCAN", "starting_structure": "a measured one from the Crystallography Open Database"}, "ground_state": {"method": "r²SCAN", "program": "our DFT code", "energy_above_hull_meV_per_atom": 0, "magnetic_order": "ferrimagnetic", "kind_of_order_is_decided_in_this_method": false}, "notes_on_the_results": {"notes": ["A magnetic oxide or halide that has no gap here may be a false metal, whose orbitals can rearrange throughout the supercell once the hole lowers the symmetry, and so make the hole too cheap. A cell of 136 atoms gives the same cost within 0.1 eV, which shows no sign of such a rearrangement. It doesn't tell whether the real crystal has a gap.", "The remaining notes are on the crystal's structure and ground state.", "The magnetic order is undecided, since the lowest states are too close to rank with confidence.", "Spin–orbit coupling takes the ground state's largest spin moment from 0.44 to 0.14 μB."]}, "run_times": {"this_property": ["VASP, r²SCAN ground state with its core levels, 2 runs: 61 s (6 atoms, 1,408 k-points) and 8.2 h (68 atoms, 108 k-points, spin-polarised) on 16 vCPUs (AMD EPYC).", "VASP, r²SCAN ΔSCF core-level binding energy from a ground state and a core-hole run, 7 runs: from 15 min (48 atoms, 75 k-points) to 4.6 h (136 atoms, 16 k-points, spin-polarised) on 16 vCPUs, summing to 12 h.", "Together these used 316 vCPU-hours.", "Its runs, timed or not, include those on its reference."]}}